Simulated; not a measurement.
{"formula": "Ra2LaIrO6", "space_group": "Fm-3m", "property": "electric field gradients and quadrupole couplings", "method": {"name": "r²SCAN", "program": "dft", "known_error": "In our tests on 74 crystals, none a known magnet or with a U, 83 quadrupole couplings lay typically 10% from the measured ones, but small ones can be far off, and in four salts with nearly degenerate d orbitals Fe's Mössbauer splittings were mostly 1.6 to 3 times too large."}, "notes": ["The gradients are for atoms at rest. Vzz is the tensor's principal value of largest size. A coupling is the size of eQVzz/h, for the isotope's tabulated quadrupole moment Q (Stone, IAEA, INDC(NDS)-0833, 2021).", "Spin–orbit coupling is left out, which can move the gradients at and beside Ir. In our tests it moved some heavy elements' by next to nothing, and Bi's in Bi₂Se₃ by over half.", "The gradients are those of the magnetic state, whose order, uneven filling of the orbitals or slight distortion can give a site a gradient or an asymmetry that the structure's symmetry forbids. Where it makes a site's atoms differ, the largest is given. An NQR line leaves out the hyperfine field of that order, which would split it.", "The remaining notes are on the crystal's structure and ground state.", "Nearly all the compounds of Ra from which the hull is built are copies of like elements' compounds, so a missing competing phase is likelier than usual.", "Without a U, r²SCAN can turn an insulating oxide or halide with moments into a metal.", "The magnetic orders were compared without spin–orbit coupling, which is strong on Ir, and can change which is lowest.", "r²SCAN can give a metal moments that are too large, or that the real one lacks, and can choose the wrong order."], "caution": "The crystal's structure or ground state is in some doubt; see the notes after the results.", "structure": {"cell": {"a": 8.655}, "sites": [["Ra", "8c", 0.25, 0.25, 0.25], ["La", "4a", 0, 0, 0], ["Ir", "4b", 0.5, 0.5, 0.5], ["O", "24e", 0.2723, 0, 0]], "relaxed_in": "r²SCAN", "starting_structure": "a guess, made by putting other elements into another crystal's structure, with its cell estimated from like compounds, by learned potentials and a fit to DFT's volumes"}, "values": {"sites": {"Ra": {"Vzz_1e21_V_per_m2": 0.0}, "La": {"Vzz_1e21_V_per_m2": 0.0}, "Ir": {"Vzz_1e21_V_per_m2": 0.0}, "O": {"Vzz_1e21_V_per_m2": 6.25, "asymmetry": 0.0, "Vzz_axis": "along ⟨100⟩ (towards a neighbouring Ir)", "isotope": "17O", "quadrupole_coupling_size_MHz": 3.87, "highest_NQR_line_MHz": 1.16}}}, "ground_state": {"method": "r²SCAN", "program": "dft", "energy_above_hull_meV_per_atom": 0, "magnetic_order": "ferromagnetic"}, "notes_on_the_results": {"notes": ["Among the atoms of O, Vzz lies along 3 different directions.", "By Löwdin's projections, O's p orbital along the axis of Vzz holds 1.53 electrons, and the two across it 1.70 each on average. These counts move charge from anions to cations, so they compare only between sites with like neighbours, and to about 0.03 electron. In our tests an imbalance of under 0.2 electron followed the gradient poorly.", "The remaining notes are on the crystal's structure and ground state.", "The Ir ions lie on a symmetry axis and, by a rough count from the net moment, may have their d level partly filled. Uniform strains that split it led to no clearly lower state, but no run started from a Jahn–Teller distortion that alternates from ion to ion. So r²SCAN could have missed a gap that needs such a distortion, or an order of the orbitals or charges.", "By the formula's charges, its Ir has four 5d electrons, and in an octahedron spin–orbit coupling usually leaves such an ion with no moment (J = 0). So the real crystal may well have no moments on Ir, and no order of them. In our tests K₂OsBr₆ and Ba₂YIrO₆ kept their moments even with the coupling, though both are really non-magnetic (Warzanowski et al., doi:10.1103/PhysRevB.108.125120, 2023; and Hammerath et al., arXiv:1707.06027, 2017)."]}, "run_times": {"this_property": ["r²SCAN single point with electric field gradients, 2 runs (10 atoms, spin-polarised): 20 s (11×11×11 k-mesh) and 34 s (14×14×14 k-mesh) on 16 vCPUs (Intel Xeon).", "r²SCAN single point (10 atoms, 8×8×8 k-mesh, spin-polarised): 36 s on 4 vCPUs (Intel Xeon).", "Together these used 17 vCPU-minutes."]}}